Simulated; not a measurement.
{"series": "Capture at the levels of B_Ga–N_i in wurtzite GaN", "what_changes": "the charge", "about": "These values are gathered from the members' own records, and the series may have further members that aren't given here. A pair of members is compared in the methods that have both. The methods disagree on it if two put it in opposite orders, each by more than any stated margin, and it's otherwise too close to tell if one is within that margin. Signs are counted likewise. A percentage is null where the mean size is within the margin. Agreement between methods doesn't show that they're right.", "quantities": [{"quantity": "the level above the valence band, in eV", "methods_and_checks": ["DFT, in supercells of 120 to 224 sites, with the screened hybrid HSE06, r²SCAN with 1/ε∞ of exact exchange (DD-r²SCAN), the middle-range hybrid HISS and plain r²SCAN. Each has its own band edges and its own curves, along the line between the two charges' minima. A small v is a vacancy. HSE06's levels passed their lab check, missing 55 measured ones, mostly in Si, Ge and GaN, by 0.13 eV on average (10% of the gap), while HISS's and r²SCAN's failed it. HSE06's differences within a host missed by 0.14 eV, nearly their own mean size, its only three in oxides were about 0.4 eV too shallow, and no gate oxide or silicon nitride was checked."], "members": [{"member": "(+3/+2)", "note": "It's outside the gap in r²SCAN.", "HSE06": 0.25, "DD-r²SCAN": 0.39, "HISS": 0.47, "r²SCAN": -0.2}, {"member": "(+1/0)", "note": "Its own record has further notes.", "HSE06": 1.46, "DD-r²SCAN": 1.74, "HISS": 1.86, "r²SCAN": 0.97}, {"member": "(0/-1)", "HSE06": 2.49, "DD-r²SCAN": 2.73, "HISS": 2.9, "r²SCAN": 1.92}], "agreement": {"margin": 0.03, "all methods": {"on_each_pair's_order": {"disagree": 0}}, "DD-r²SCAN against HSE06": {"on_each_member's_sign": {"disagree": 0}, "on_each_pair's_order": {"disagree": 0}, "mean_difference": 0.22, "mean_absolute_difference_as_percent_of_the_mean_size": 15.7, "mean_absolute_difference_in_changes_between_members_as_percent_of_their_mean_size": 6.2}, "HISS against HSE06": {"on_each_member's_sign": {"disagree": 0}, "on_each_pair's_order": {"disagree": 0}, "mean_difference": 0.343, "mean_absolute_difference_as_percent_of_the_mean_size": 24.5, "mean_absolute_difference_in_changes_between_members_as_percent_of_their_mean_size": 8.5}, "r²SCAN against HSE06": {"on_each_pair's_order": {"disagree": 0}, "mean_difference": -0.503, "mean_absolute_difference_as_percent_of_the_mean_size": 36.0, "mean_absolute_difference_in_changes_between_members_as_percent_of_their_mean_size": 5.4}}}, {"quantity": "the mean of the two charges' relaxation energies, in eV", "methods_and_checks": ["DFT, in supercells of 120 to 224 sites, with the screened hybrid HSE06, r²SCAN with 1/ε∞ of exact exchange (DD-r²SCAN), the middle-range hybrid HISS and plain r²SCAN. Each has its own band edges and its own curves, along the line between the two charges' minima. A small v is a vacancy. These missed their lab check: 20 in HSE06, mostly in GaN, were too large by 0.17 eV on average (53% of their mean), as an offset and not a factor, though changes within a host were good to 28%."], "members": [{"member": "(+3/+2)", "HSE06": 0.78, "DD-r²SCAN": 0.81, "HISS": 0.93, "r²SCAN": 0.62}, {"member": "(+1/0)", "note": "Its own record has further notes. r²SCAN's rests on an extended curve.", "HSE06": 1.16, "DD-r²SCAN": 1.2, "HISS": 1.29, "r²SCAN": 1.05}, {"member": "(0/-1)", "HSE06": 0.86, "DD-r²SCAN": 0.89, "HISS": 0.95, "r²SCAN": 0.8}], "agreement": {"margin": 0.03, "all methods": {"on_each_member's_sign": {"disagree": 0}, "on_each_pair's_order": {"disagree": 0}}, "DD-r²SCAN against HSE06": {"on_each_member's_sign": {"disagree": 0}, "on_each_pair's_order": {"disagree": 0}, "mean_difference": 0.0333, "mean_absolute_difference_as_percent_of_the_mean_size": 3.6, "mean_absolute_difference_in_changes_between_members_as_percent_of_their_mean_size": 2.6}, "HISS against HSE06": {"on_each_member's_sign": {"disagree": 0}, "on_each_pair's_order": {"disagree": 0}, "mean_difference": 0.123, "mean_absolute_difference_as_percent_of_the_mean_size": 13.2, "mean_absolute_difference_in_changes_between_members_as_percent_of_their_mean_size": 15.8}, "r²SCAN against HSE06": {"on_each_member's_sign": {"disagree": 0}, "on_each_pair's_order": {"disagree": 0}, "mean_difference": -0.11, "mean_absolute_difference_as_percent_of_the_mean_size": 11.8, "mean_absolute_difference_in_changes_between_members_as_percent_of_their_mean_size": 26.3}}}, {"quantity": "the classical barrier to capturing an electron, in eV, where the level is in the gap and the curves give one under 2.5", "methods_and_checks": ["DFT, in supercells of 120 to 224 sites, with the screened hybrid HSE06, r²SCAN with 1/ε∞ of exact exchange (DD-r²SCAN), the middle-range hybrid HISS and plain r²SCAN. Each has its own band edges and its own curves, along the line between the two charges' minima. A small v is a vacancy. These missed their lab check: half of 16 in HSE06 were 0.12 to 2.3 eV where the measured activation energy is under 0.09, so a high one doesn't show that the real capture is slow."], "members": [{"member": "(+3/+2)", "note": "DD-r²SCAN's and HISS's rest on an extended curve."}, {"member": "(+1/0)", "note": "Its own record has further notes. HSE06's is not found, as the level stops moving."}, {"member": "(0/-1)", "HSE06": 0.01, "DD-r²SCAN": 0.0, "HISS": 0.01, "r²SCAN": 0.04}]}, {"quantity": "the classical barrier to capturing a hole, in eV, where the level is in the gap and the curves give one under 2.5", "methods_and_checks": ["DFT, in supercells of 120 to 224 sites, with the screened hybrid HSE06, r²SCAN with 1/ε∞ of exact exchange (DD-r²SCAN), the middle-range hybrid HISS and plain r²SCAN. Each has its own band edges and its own curves, along the line between the two charges' minima. A small v is a vacancy. These missed their lab check: half of 16 in HSE06 were 0.12 to 2.3 eV where the measured activation energy is under 0.09, so a high one doesn't show that the real capture is slow."], "members": [{"member": "(+3/+2)", "HSE06": 0.09, "DD-r²SCAN": 0.05, "HISS": 0.06}, {"member": "(+1/0)", "note": "Its own record has further notes. HSE06's, DD-r²SCAN's, HISS's and r²SCAN's rest on an extended curve.", "HSE06": 0.02, "DD-r²SCAN": 0.09, "HISS": 0.07, "r²SCAN": 0.01}, {"member": "(0/-1)", "note": "HSE06's, DD-r²SCAN's and r²SCAN's rest on an extended curve."}]}]}